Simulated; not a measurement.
{"formula": "Li2Tl2SeS3", "space_group": "C2", "property": "effective masses", "method": {"name": "r²SCAN without spin–orbit coupling or phonons, as the bare bands' conductivity masses, averaged over each edge's carriers at 300 K", "program": "The DFT code and BoltzTraP2 26.3.1", "known_error": "In our tests against HSE06 with spin–orbit coupling, r²SCAN's mean masses were 8% off for the electrons of 12 semiconductors and 13% off for the holes of nine, which were mostly too light."}, "notes": ["A carrier's mass is the harmonic mean over directions.", "The distance to the next band is the least at one k-point, among the states within 0.1 eV of the edge.", "Spin–orbit coupling on its heavy atoms can change the masses markedly.", "The remaining notes are on the crystal's structure and ground state.", "The gap in r²SCAN is typically 20 to 30% too narrow, by our tests."], "structure": {"cell": {"a": 13.022, "b": 5.77, "c": 5.852, "beta": 116.47}, "sites": [["Li", "4c", 0.1323, 0, 0.8681], ["Tl", "4c", 0.1249, 0.5151, 0.3777], ["Se", "2a", 0, 0.2317, 0], ["S", "2b", 0, 0.7793, 0.5], ["S", "4c", 0.2497, 0.763, 0.2385]], "relaxed_in": "r²SCAN", "starting_structure": "a calculated one from the Open Quantum Materials Database"}, "values": {"electron_mass_mₑ": 0.3, "electron_masses_by_direction_mₑ": {"at 15° from the normal to the bc plane": 0.35, "across that direction": 0.28}, "electron_density_of_states_mass_mₑ": 0.28, "effective_density_of_conduction_states_at_300_K_per_cm3": 3.8e+18, "conduction_bottom_at": "Γ", "distance_to_the_next_conduction_band_eV": 1.29, "hole_mass_mₑ": 0.88, "hole_masses_by_direction_mₑ": {"at 18° from a": 0.45, "along b": 1.1, "at 18° from the normal to the ab plane": 3.2}, "hole_density_of_states_mass_mₑ": 1.2, "effective_density_of_valence_states_at_300_K_per_cm3": 3.3e+19, "valence_top_at": "Γ", "distance_to_the_next_valence_band_eV": 0.04}, "ground_state": {"method": "r²SCAN", "program": "dft", "energy_above_hull_meV_per_atom": 4, "magnetic_order": "none"}, "run_times": {"this_property": ["r²SCAN single point with band energies, 2 runs (8 atoms, 48 k-points): 12 s (bands at 15 k-points) and 20 s (bands at 72 k-points) on 4 vCPUs (Intel Xeon).", "r²SCAN single point with band energies, 4 runs (8 atoms, 48 k-points): from 15 s (bands at 264 k-points) to 21 s (bands at 320 k-points) on 16 vCPUs (Intel Xeon), summing to 71 s.", "BoltzTraP2, band interpolation and Boltzmann transport (8 atoms, 4 bands, 608 irreducible k-points): 25 s on 4 vCPUs (AMD EPYC).", "Together these used 23 vCPU-minutes."]}}